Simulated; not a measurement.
{"formula": "Hf2ZrNi4Bi4", "space_group": "I-42m", "property": "Seebeck coefficient against doping and temperature", "of": {"carriers": "holes"}, "method": {"name": "Boltzmann equation at a constant relaxation time, on r²SCAN's bands with spin–orbit coupling", "program": "The DFT code and BoltzTraP2 26.3.1", "known_error": "In our tests on 18 doped crystals with gaps under 1 eV in r²SCAN, it missed 76 measured coefficients by 24 μV/K in the median, and nine in ten by under 100."}, "notes": ["BoltzTraP2 interpolated the bands from 277 k-points that symmetry leaves distinct, and misses further points near the edges by about 2 meV.", "In an intermetallic compound of a transition metal, HSE06 can make the gap far too wide.", "Each mass is that of one parabolic band with as many holes and the same conductivity or Seebeck coefficient. Those are of the holes alone, and count the undoped crystal's own among them.", "The values without an axis are for grains of all orientations side by side.", "While one sign of carrier conducts, the coefficient depends on how the relaxation time changes with energy, and not on its length. The second set of values has scattering in proportion to the density of states, which in doped crystals missed measurements by more, nearly always falling short, and sometimes had the wrong sign.", "The highest power factor is sought among the dopings of 10¹⁷ to 10²¹ per cm³ that give the coefficient the carriers' own sign, and leave the Fermi level within 0.5 eV of the gap.", "Doping only moves the Fermi level in the static crystal's bands, which is crude at 10²¹ per cm³. Phonon drag and polarons are left out, and whether the crystal can be so doped or so heated isn't calculated."], "caution": "Some of these results are doubtful; see the notes after them.", "values": {"net_doping_per_cm3": [1e+18, 1e+19, 1e+20, 1e+21], "seebeck_coefficient_microvolt_per_K": {"300 K": [561, 364, 183, 69], "600 K": [411, 472, 284, 120], "900 K": [-95, 153, 329, 157]}, "seebeck_coefficient_with_scattering_by_density_of_states_microvolt_per_K": {"300 K": [489, 294, 113, 13], "600 K": [266, 385, 198, 43], "900 K": [-167, 34, 244, 82]}, "seebeck_coefficient_by_axis_microvolt_per_K": {"a": {"300 K": [556, 360, 176, 59], "600 K": [492, 461, 271, 107], "900 K": [3, 230, 319, 144]}, "c": {"300 K": [652, 460, 305, 114], "600 K": [33, 556, 376, 171], "900 K": [-290, -68, 377, 202]}}, "conductivity_over_relaxation_time_1e18_per_ohm_m_s": {"300 K": [0.037, 0.37, 3.5, 24], "600 K": [0.04, 0.27, 2.6, 20], "900 K": [0.39, 0.42, 2.0, 16]}, "conductivity_over_relaxation_time_by_axis_1e18_per_ohm_m_s": {"a": {"300 K": [0.053, 0.53, 4.9, 30], "600 K": [0.049, 0.36, 3.5, 24], "900 K": [0.39, 0.46, 2.5, 19]}, "c": {"300 K": [0.0052, 0.052, 0.58, 13], "600 K": [0.021, 0.095, 0.98, 12], "900 K": [0.4, 0.32, 1.1, 11]}}, "undoped_seebeck_coefficient_microvolt_per_K": {"300 K": 85, "600 K": -65, "900 K": -124}, "undoped_seebeck_coefficient_with_scattering_by_density_of_states_microvolt_per_K": {"300 K": -198, "600 K": -184, "900 K": -187}, "undoped_seebeck_coefficient_by_axis_microvolt_per_K": {"a": {"300 K": 489, "600 K": 122, "900 K": -28}, "c": {"300 K": -986, "600 K": -459, "900 K": -308}}, "undoped_conductivity_over_relaxation_time_1e18_per_ohm_m_s": {"300 K": 2.9e-05, "600 K": 0.03, "900 K": 0.4}, "undoped_conductivity_over_relaxation_time_by_axis_1e18_per_ohm_m_s": {"a": {"300 K": 3.2e-05, "600 K": 0.03, "900 K": 0.4}, "c": {"300 K": 2.4e-05, "600 K": 0.029, "900 K": 0.41}}, "undoped_carriers_of_each_sign_per_cm3": {"300 K": 420000000000000.0, "600 K": 4.9e+17, "900 K": 7.5e+18}, "fermi_level_below_the_valence_band_top_eV": {"300 K": [-0.1, -0.04, 0.03, 0.15], "600 K": [-0.27, -0.16, -0.03, 0.13], "900 K": [-0.32, -0.28, -0.12, 0.08]}, "conductivity_mass_in_electron_masses": {"300 K": [0.76, 0.76, 0.81, 1.2], "600 K": [1.0, 1.0, 1.1, 1.4], "900 K": [1.4, 1.4, 1.4, 1.7]}, "seebeck_mass_in_electron_masses": {"300 K": [1.7, 1.7, 1.8, 2.4], "600 K": [2.0, 2.0, 2.1, 2.2], "900 K": [2.2, 2.2, 2.2, 2.2]}, "highest_power_factor_over_relaxation_time_1e10_W_per_m_K2_s": {"300 K": 14, "600 K": 31, "900 K": 40}, "doping_at_that_power_factor_per_cm3": {"300 K": 4e+20, "600 K": 5e+20, "900 K": 8e+20}, "seebeck_coefficient_at_that_power_factor_microvolt_per_K": {"300 K": 104, "600 K": 159, "900 K": 177}, "gap_of_these_bands_eV": 0.59}, "structure": {"cell": {"a": 6.191, "c": 12.17}, "sites": [["Hf", "4d", 0, 0.5, 0.25], ["Zr", "2a", 0, 0, 0], ["Ni", "8i", 0.2347, 0.2347, 0.1311], ["Bi", "4c", 0, 0.5, 0], ["Bi", "4e", 0, 0, 0.2686]], "relaxed_in": "r²SCAN", "starting_structure": "a calculated one from the Open Quantum Materials Database"}, "ground_state": {"method": "r²SCAN", "program": "dft", "energy_above_hull_meV_per_atom": 0, "magnetic_order": "none"}, "notes_on_the_results": {"notes": ["The undoped crystal's own electrons and holes change the coefficient by 10 μV/K or more up to 10¹⁸ per cm³ at 600 K and up to 10²⁰ at 900 K, and the second set's often at heavier doping and lower temperature too. Those values, of which some even have their sign reversed, hang on the gap, and on giving electrons and holes the same relaxation time. HSE06 gives these bands a gap of 0.63 eV.", "The bands have a gap of 0.59 eV, against a gap of 0.64 eV without spin–orbit coupling.", "Within 0.3 eV of their top, the valence bands have maxima at the zone-boundary point k = (0.5, 0.5, 0) (2 valleys), at a point near k = (0.17, 0, 0.17) (one valley, in one spin–orbit branch, 0.08 eV lower), at Γ (one valley, in one spin–orbit branch, 0.13 eV lower) and at Γ (one valley, 0.27 eV lower). Here k is in the reciprocal axes of the conventional cell. Valleys with a barrier of under 15 meV between them count as one. Where the coupling parts the spins, a valley that is named for a point may lie beside it.", "The undoped values hang on the gap, and the coefficient above all on the assumption that electrons and holes have the same relaxation time. At 300 K the two sets disagree even in its sign, so the bands alone don't settle it. At 300 K they hold only for a perfect crystal, since a real one's defects can outnumber so few carriers. At 300 K the coefficient can be tens of μV/K off, since the sums count no state over 18 kT from the Fermi level.", "The remaining notes are on the crystal's structure and ground state.", "Spin–orbit coupling narrows the gap in r²SCAN little, if at all. In our tests on such compounds of Pb, Bi or Po, that gap was typically 20 to 30% narrower than HSE06's, which may itself be too wide."]}, "run_times": {"this_property": ["r²SCAN+SOC single point with band energies, 3 runs (11 atoms, 75 k-points): from 70 s (bands at 27 k-points) to 2.3 min (bands at 162 k-points) on 16 vCPUs (Intel Xeon), summing to 5.4 min.", "BoltzTraP2, band interpolation and Boltzmann transport (11 atoms, 24 bands, 277 irreducible k-points): 10 s on 4 vCPUs (AMD EPYC).", "BoltzTraP2, band interpolation and search for valleys (11 atoms, 24 bands, 277 irreducible k-points): 3 s on 4 vCPUs (AMD EPYC).", "Together these used 87 vCPU-minutes."]}}